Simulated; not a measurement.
{"formula": "YAu4Si2", "space_group": "Cmmm", "property": "electric field gradients and quadrupole couplings", "method": {"name": "r²SCAN", "program": "dft", "known_error": "These runs use's own PAW data, which differ from the ground state's."}, "notes": ["The gradients are for atoms at rest. Vzz is the tensor's principal value of largest size. A coupling is the size of eQVzz/h, for the isotope's tabulated quadrupole moment Q (Stone, IAEA, INDC(NDS)-0833, 2021). A site's number counts its element's sites in the structure's order.", "Spin–orbit coupling is left out, which can move the gradients at and beside Au. In our tests it moved some heavy elements' by next to nothing, and Bi's in Bi₂Se₃ by over half."], "caution": "Some of these results are doubtful; see the notes after them.", "values": {"sites": {"Y": {"Vzz_1e21_V_per_m2": -2.6, "asymmetry": 0.09}, "Au1": {"Vzz_1e21_V_per_m2": 6.38, "asymmetry": 0.11, "Vzz_axis": "along a", "isotope": "197Au", "quadrupole_coupling_size_MHz": 84.3, "highest_NQR_line_MHz": 42.3}, "Au2": {"Vzz_1e21_V_per_m2": -6.06, "asymmetry": 0.49, "Vzz_axis": "along a", "isotope": "197Au", "quadrupole_coupling_size_MHz": 80.1, "highest_NQR_line_MHz": 41.6}, "Si": {"Vzz_1e21_V_per_m2": 0.17, "asymmetry": 0.74}}}, "structure": {"cell": {"a": 4.319, "b": 13.705, "c": 4.311}, "sites": [["Y", "2a", 0, 0, 0], ["Au", "4i", 0, 0.3272, 0], ["Au", "4j", 0, 0.1714, 0.5], ["Si", "4j", 0, 0.4154, 0.5]], "relaxed_in": "r²SCAN", "starting_structure": "a calculated one, made by putting other elements into a structure from the Materials Project or the Crystallography Open Database and relaxing it with the learned potential PET-OMat"}, "ground_state": {"method": "r²SCAN", "program": "dft", "energy_above_hull_meV_per_atom": 0, "magnetic_order": "none"}, "notes_on_the_results": {"notes": ["At Au2, a coarser mesh of k-points changes the gradient by 6%.", "By Löwdin's projections in the DFT code, Au1's d orbitals hold 9.66 electrons, and dxy + dx²−y² − (dxz + dyz)/2 − dz² is −0.08, with z along the axis of Vzz; Au2's d orbitals hold 9.64 electrons, and dxy + dx²−y² − (dxz + dyz)/2 − dz² is +0.07, with z along the axis of Vzz. These counts move charge from anions to cations, so they compare only between sites with like neighbours, and to about 0.03 electron. A positive imbalance makes Vzz more positive, but uneven p orbitals, which aren't counted, often outweigh it.", "The gradient at Au1 and Au2 is less sure than the known error says. Those of linear gold(I) were 11 to 38% too small, and those of square-planar gold(III) up to 1.9 mm/s off, most of all where the measured one is near zero.", "At Y and Si, a coarser mesh of k-points may change the gradient by up to a quarter, or by 0.04 × 10²¹ V/m² where it is small."]}, "run_times": {"this_property": ["r²SCAN single point with electric field gradients (7 atoms, 3,200 k-points): 86 s on 4 vCPUs (Intel Xeon).", "r²SCAN single point with electric field gradients on a coarser k-mesh as a check (7 atoms, 1,536 k-points): 32 s on 4 vCPUs (Intel Xeon).", "r²SCAN single point (7 atoms, 672 k-points): 23 s on 4 vCPUs (AMD EPYC).", "Together these used 9.4 vCPU-minutes."]}}